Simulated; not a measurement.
{"formula": "CaB5O7F3", "space_group": "Cmc2_1", "property": "large polarons", "method": {"name": "r²SCAN, by Fröhlich's model and Feynman's solution of it, from the band masses, the Born charges and the vibrations at Γ", "program": "dft", "known_error": "In our tests on six simple semiconductors and halides, the electrons' coupling lay within 20% of the value that follows from measurements in five (listed by Devreese, arXiv:cond-mat/0004497) and was half of it in CuCl (whose measured phonon we took from memory), and holes, edges of d or f bands and compounds of Pb, Bi or Po weren't tested."}, "notes": ["Masses are in electron masses, at the polar phonons' energy from each band edge, and α is the Fröhlich coupling. The model leaves out short-range forces, which can trap a carrier whatever its α.", "The remaining notes are on the crystal's structure and ground state.", "The gap in r²SCAN is typically 20 to 30% too narrow, by our tests."], "caution": "Some of these results are doubtful; see the notes after them.", "values": {"electron_frohlich_coupling": 2.7, "electron_polaron_binding_meV": 222, "electron_polaron_mass_m_e": 1.1, "hole_frohlich_coupling": 6.49, "hole_polaron_binding_meV": null, "hole_polaron_mass_m_e": null, "mean_longitudinal_polar_phonon_meV": 79}, "structure": {"cell": {"a": 9.895, "b": 8.38, "c": 7.947}, "sites": [["Ca", "4a", 0, 0.2393, 0], ["B", "4a", 0, 0.1726, 0.3772], ["B", "8b", 0.1338, 0.3618, 0.5769], ["B", "8b", 0.2362, 0.2328, 0.3245], ["O", "4a", 0, 0.3119, 0.4978], ["O", "8b", 0.1158, 0.1748, 0.2691], ["O", "8b", 0.1441, 0.2936, 0.7436], ["O", "8b", 0.2449, 0.3172, 0.4703], ["F", "4a", 0, 0.0317, 0.4782], ["F", "8b", 0.1304, 0.4685, 0.0884]], "relaxed_in": "r²SCAN", "starting_structure": "a calculated one from the Open Quantum Materials Database"}, "ground_state": {"method": "r²SCAN", "program": "dft", "energy_above_hull_meV_per_atom": 0, "magnetic_order": "none"}, "notes_on_the_results": {"notes": ["ε∞ is 2.36 and ε₀ is 5.39, and 1/ε∞ − 1/ε₀, as a mean over directions, is 0.238. The longitudinal polar modes that screen most lie between 28 and 184 meV. One mean stands for them only roughly.", "Electrons, at Γ: the conductivity mass is 0.63, and α uses ⟨√m⟩² = 0.64. Summed over the polar modes, α is 2.70, and with a mean phonon of 79 meV the length √(ħ/2mω) is 8.7 Å. The polaron is bound by 222 meV, and its mass is 1.1.", "Holes, at Γ: the conductivity mass is 3.1, and α uses ⟨√m⟩² = 3.7. Summed over the polar modes, α is 6.49, and with a mean phonon of 79 meV the length √(ħ/2mω) is 3.6 Å. The polaron is bound by 582 meV, and its mass is 85. With the band's anisotropy, the coupling is taken to add to the polaron's mass as α = 7.81 would in a round band. By direction and band, the masses run from about 1.5 to 8.7 or more, so one mass stands for them only roughly. The polaron's binding and mass count as no value, since so strongly coupled a carrier may well trap itself and hop, which a large polaron's model doesn't describe.", "The lowest vibration at Γ, at 15 cm⁻¹, is too near zero to tell whether the crystal would distort."]}, "run_times": {"this_property": ["r²SCAN DFPT Γ-point phonons, permittivity and Born charges with their ground state (32 atoms, 32 k-points, further k-points of its own for the field's response): 63 s on 16 vCPUs (AMD EPYC).", "r²SCAN single point with band energies (32 atoms, 32 k-points, bands at 56 k-points): 20 s on 16 vCPUs (AMD EPYC).", "Together these used 22 vCPU-minutes."]}}